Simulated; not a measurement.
{"formula": "Zr3Co2Ru", "space_group": "P4/mmm", "property": "optical response and colour of a metal", "method": {"name": "r²SCAN", "program": "dft", "known_error": "In our tests on 21 metals, its reflectance near 633 nm missed the measured one by 4 percentage points in the median, but by 19 to 28 in copper, TiN and AuAl₂, and in an earlier test by 38 in VN."}, "notes": ["The spectrum is that of independent particles, without local fields or spin–orbit coupling. The free electrons' damping isn't calculated, but taken as 0.1 eV. The transitions between bands are smeared by 0.1 eV, and their lifetimes, which would smooth peaks and dips, are left out.", "A reflectance is a flat surface's at normal incidence, and the colour is that of its mirror reflection in daylight. They and ε are means over polarisations. The film is free-standing and has that mean ε, and the sunlight is AM1.5G. The sphere is far smaller than the wavelength, and a value for a range is a mean over photon energy. The dip is the lowest clear local minimum from 390 to 750 nm, and its place is only rough.", "These are the figures of the magnetic order that is given, and can change much with that order. The plasma energy and colour can be far off if the moments are false.", "The lowest plasmon is taken as the first energy at which ε₁ rises through zero with an ε₂ under 2, or under 5 if that zero is sharp. The strongest peak of energy loss can lie far higher. Over 8 eV ε₁ often grazes zero, so the plasmon can be many eV wide, and another zero could have counted. Its energy hasn't been tested against measurement.", "The remaining notes are on the crystal's structure and ground state.", "r²SCAN puts the magnetic metals Cr, Fe and Co too low in energy beside many of their compounds, so one that has been made can seem unstable, most of all where that element is among its competing phases.", "r²SCAN can give a metal moments that are too large, or that the real one lacks, and can choose the wrong order."], "values": {"unscreened_plasma_energy_of_free_electrons_eV": 4.22, "least_unscreened_plasma_energy_over_polarisations_eV": 3.76, "polarisation_of_plasmon_and_onset": "across c", "lowest_plasmon_eV": 13.88, "interband_onset_eV": null, "reflectance_percent": {"450 nm": 50, "550 nm": 48, "633 nm": 49, "650 nm": 49}, "permittivity_at_633_nm": {"ε1": 8.4, "ε2": 20}, "dip_in_reflectance": {"wavelength_nm": 560, "reflectance_percent": 48}, "interband_ε2": {"0.5 eV": 46, "0.75 eV": 25, "1 eV": 21, "1.25 eV": 19, "1.5 eV": 18, "2 eV": 19, "3 eV": 20, "5 eV": 13}, "colour_CIELAB": {"L*": 75, "a*": 1, "b*": -2, "C*": 2}, "sunlight_absorbed_by_an_opaque_piece_percent": 47, "daylight_through_a_10_nm_film_percent": 22, "width_of_hyperbolic_range_eV": 0.0, "absorption_of_a_small_sphere_in_water_um2_per_um3": {"400 to 700 nm": 10, "700 to 1350 nm": 5.9}, "mean_interband_ε2_from_800_to_2500_nm": 23}, "structure": {"cell": {"a": 3.223, "c": 9.71}, "sites": [["Zr", "1a", 0, 0, 0], ["Zr", "2g", 0, 0, 0.3303], ["Co", "2h", 0.5, 0.5, 0.1663], ["Ru", "1d", 0.5, 0.5, 0.5]], "relaxed_in": "r²SCAN", "starting_structure": "a calculated one from the Alexandria database"}, "ground_state": {"method": "r²SCAN", "program": "dft", "energy_above_hull_meV_per_atom": 6, "magnetic_order": "ferromagnetic"}, "notes_on_the_results": {"notes": ["The free electrons' plasma energy is 4.22 eV (4.4 across c and 3.8 along c). The plasmon is given for light polarised across c, where the crystal conducts best. That polarisation's ε₁ first rises through zero at 1.13 eV, but with an ε₂ of 19 that is too damped to count as a plasmon. The lowest zero that is sharp, or has little loss, is the plasmon at 13.88 eV.", "For light polarised across c, the ε₂ of the transitions between bands is already over 1 at 0.3 eV, the lowest energy that is looked at, so no onset is given. A clear window, in which it stays under 1 just above the plasmon, is looked for only where the plasmon lies under 5 eV.", "At 633 nm, depending on the polarisation, it reflects 48% across c and 51% along c, a contrast of 3 points.", "The absorption of a small sphere of it in water has no strong, clear peak between 0.5 and 5 eV, but rises to 41 μm² per μm³ by 5 eV. The sphere's plasmon needs ε₁ near −3.5 and a small ε₂.", "From 0.90 eV to 1.13 eV, ε₁ is negative for one polarisation and positive for another. But to count as hyperbolic it has to be larger in size than ε₂ in both, and no such range is 0.05 eV wide. Within that stretch it comes nearest at 1.07 eV, where ε is −2.3 + 20i across c and 2.8 + 25i along c."]}, "run_times": {"this_property": ["r²SCAN single point with independent-particle optics (6 atoms, 1,024 k-points, 107 bands, k·p interpolation between the k-points, spin-polarised): 2.7 min on 4 vCPUs (AMD EPYC)."]}}